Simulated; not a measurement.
{"formula": "CuTa2O6", "space_group": "Immm", "property": "Bader charges", "method": {"name": "r²SCAN+U (U = 3 eV on Cu), with Bader's analysis of the density", "program": "our DFT code", "known_error": "In our tests on over 100 crystals, our DFT code's and VASP's mean charges of an element differed by 0.01 e in the median, and by about 0.3 e at most, in perchlorates, where our DFT code's match a calculation with all the electrons."}, "notes": ["A Bader charge is not an oxidation state: in a salt it's usually smaller, and in an alloy it also counts how the atoms share the space.", "Our own script averages the atoms' charges, and gives any maximum of the density on a bond between two like atoms of a non-metal or metalloid to those atoms.", "The values leave out spin–orbit coupling.", "The remaining notes are on the crystal's structure and ground state.", "In our tests on ten oxides and oxychlorides of divalent Cu, the gap in r²SCAN with a U missed measured ones by 0.4 eV on average, and was from 1.0 too narrow to 0.4 too wide.", "r²SCAN+U can choose the wrong magnetic order, or give one to a crystal that really has none."], "values": {"mean_charges_e": {"Cu": 1.24, "Ta": 3.07, "O": -1.23}, "mean_basin_volumes_Å3": {"Cu": 9.5, "Ta": 9.0, "O": 13.1}}, "structure": {"cell": {"a": 7.46, "b": 7.554, "c": 7.563}, "sites": [["Cu", "2a", 0, 0, 0], ["Cu", "2c", 0.5, 0.5, 0], ["Ta", "8k", 0.25, 0.25, 0.25], ["O", "8l", 0, 0.3028, 0.2056], ["O", "8m", 0.1926, 0, 0.1784], ["O", "8n", 0.3128, 0.3153, 0]], "relaxed_in": "r²SCAN+U (U = 3 eV on Cu)", "starting_structure": "a calculated one from the Materials Project"}, "ground_state": {"method": "r²SCAN+U", "program": "our DFT code", "energy_above_hull_meV_per_atom": 18, "magnetic_order": "antiferromagnetic"}, "notes_on_the_results": {"notes": ["The remaining notes are on the crystal's structure and ground state.", "The crystal lies 18 meV per atom above another structure of this formula, one from OQMD in space group Pmmm."]}, "run_times": {"this_property": ["Our DFT code, r²SCAN+U single point with Bader charges (36 atoms, 96 k-points, spin-polarised): 51 s on 16 vCPUs (AMD EPYC)."]}}